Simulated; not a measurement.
{"formula": "Mg2BrCl3", "space_group": "R-3m", "property": "point defect", "of": {"defect": "Cl vacancy"}, "method": {"name": "r²SCAN+rVV10 supercell at one k-point, searched from several starting structures in PBEsol, corrected for its size, and set against HSE06's band edges", "program": "VASP 6.6.1, with our DFT code for the band edges and the permittivity, and pydefect 0.10.1 for the correction", "known_error": "Seven anion vacancies' levels were 0.6 eV from measured ones on average; formation energies were 0.5 eV off for Schottky and Frenkel pairs, nearly all in halides, and a like calculation of neutral oxygen vacancies was 0.8 eV off."}, "notes": ["Charges from +1 to −3 were calculated, in a supercell of 48 atoms whose images lie 10.4 Å apart. There, at one mean-value k-point, away from Γ, VASP relaxed 14 defect structures with PBEsol, and then, with r²SCAN+rVV10, the best at each charge that the defect held. A relaxation stops, often at its first step in the second functional, once it is predicted to gain under 4 meV more in the first or 8 meV in the second, and that gain is counted. One that runs out of steps may have up to 50 meV left. The size correction (after Kumagai and Oba) uses a static permittivity of 3.5 to 6.3 by axis.", "The remaining notes are on the crystal's structure and ground state.", "The gap of a halide in r²SCAN+rVV10 is typically 25 to 35% too narrow, by our tests."], "caution": "Some of these results are doubtful; see the notes after them.", "values": {"host_band_gap_eV": 6.52, "stable_charges": [1, 0, -1], "further_charges_may_be_stable": true, "transition_levels": [{"charges": "+1/0", "above_valence_band_eV": 4.45, "below_conduction_band_eV": 2.07}, {"charges": "0/-1", "above_valence_band_eV": 5.04, "below_conduction_band_eV": 1.48}], "formation_energy_with_fermi_level_at_valence_band_top_eV": {"+1": -2.88, "0": 1.57, "-1": 6.6, "-2": 13.82}, "formation_energy_with_fermi_level_in_mid_gap_eV": 0.38, "growth_for_these_energies": {"favours_the_defect": "most", "chemical_potentials_from_elements_at_0_K_eV": {"Cl": -3.34}, "in_equilibrium_with": ["elemental Mg", "solid MgCl₂ from the Materials Project"]}, "opposite_growth": {"chemical_potentials_from_elements_at_0_K_eV": {"Cl": -1.86}, "in_equilibrium_with": ["Br₂ gas at 1000 K and 1 bar", "solid MgBr₂ from the Materials Project", "solid MgCl₂ from the Materials Project"], "adds_to_formation_energy_eV": 1.49}, "unpaired_electrons": {"+1": 0, "0": 1, "-1": 0}, "capture_of_a_carrier": {"charge_before": 0, "captures": "hole", "zero_phonon_line_eV": 4.45, "relaxation_energy_eV": 1.52, "mean_phonon_energy_meV": 30, "huang_rhys_factor": 50.3, "classical_barrier_to_nonradiative_capture_eV": 1.41, "emission_peak_if_radiative_eV": 2.93, "emission_width_at_300_K_eV": 0.7}}, "structure": {"cell": {"a": 7.346, "c": 18.01}, "sites": [["Mg", "3a", 0, 0, 0], ["Mg", "9e", 0.5, 0, 0], ["Br", "6c", 0, 0, 0.2459], ["Cl", "18h", 0.1657, 0.8343, 0.5921]], "relaxed_in": "r²SCAN+rVV10", "starting_structure": "a calculated one from the Alexandria database"}, "ground_state": {"method": "r²SCAN+rVV10", "program": "our DFT code", "energy_above_hull_meV_per_atom": 5, "magnetic_order": "none"}, "notes_on_the_results": {"notes": ["Aligned by the mean electrostatic potential, HSE06's valence-band top lies 0.54 eV below r²SCAN+rVV10's, and its conduction-band bottom 0.04 eV above r²SCAN+rVV10's, whose gap is 5.94 eV with the supercell's settings. Unless it is said below, a deep level stays put while those edges move, so its depth changes by that edge's shift.", "At a charge of +1, its 3 nearest Mg (at first 2.51 Å away) move about 0.3 Å outwards. At a charge of 0, with one unpaired electron and 80% of the atoms' spin on one Br, three Mg and two Cl, its 3 nearest Mg (at first 2.51 Å away) move about 0.05 Å inwards. At a charge of −1, its 3 nearest Mg (at first 2.51 Å away) move about 0.35 Å inwards.", "These energies put the crystal 5 meV per atom above its competing phases of other formulas, which is within the functional's error, so it is taken as level with them, which narrows the chemical potentials' range or fixes them.", "At a charge of 0 the defect can capture a hole from the valence-band top, which frees 4.45 eV. The atoms then move, by 4.6 amu^½ Å in mass-weighted distance, and give 1.52 eV to phonons, so the emission peaks at 2.93 eV. Of that relaxation, 0.31 eV is the correction for the cell's size, mostly for the ions' polarisation beyond it. The motion and its forces are only those within the cell. By the forces that set off that motion, the phonons' mean energy is 30 meV, and so the Huang–Rhys factor is 50. That makes the band 0.50 eV wide at half its height in the cold, and 0.70 eV at 300 K. The two states' parabolas cross 1.4 eV up, which is the classical barrier to capture without light. Any error in HSE06's gap passes into these energies. Stiff modes rule the phonons' mean energy, so the Huang–Rhys factor is a lower bound. The hole is taken from its band's edge, though by this method it first traps itself in this crystal, by 0.65 eV, which would lower the zero-phonon line by as much. In our tests in GaN, this method's emission peaks were 0.15 to 0.9 eV too low.", "With the Fermi level at the valence-band top, Br on Cl's site and a distant vacancy of Br together cost 0.7 eV less, so there this vacancy may turn into such a pair.", "With the Fermi level at the valence-band top, the formation energy is 20.98 eV at a charge of −3. By these runs that charge is never stable, and in a larger cell the defect may not keep it.", "Br₂ and Cl₂ are taken as no richer than at 1000 K and 1 bar, and all else is at 0 K. With the Fermi level less than 2.88 eV above the valence-band top its energy is below zero, so it would form until it had pushed the Fermi level back.", "The size correction reaches 1.6 eV, so the energy at a charge of −2 is less sure. HSE06 often makes so wide a gap too narrow, by a few tenths of an eV or, in the widest, by over 2 eV, so levels may lie further from one edge or both than is given, and one just inside the true gap may be missed. The edges' error also passes into the formation energies of charged states, and of those with a shallow or localised carrier."]}, "run_times": {"this_property": ["Our DFT code, r²SCAN single point, 2 runs (12 atoms): 6 s (3×3×3 k-mesh) and 7 s (5×5×5 k-mesh) on 4 vCPUs.", "Our DFT code, r²SCAN single point with band energies, 3 runs (12 atoms): from 6 s (3×3×3 k-mesh, bands at 3 k-points) to 8 s (4×4×4 k-mesh, bands at 4 k-points) on 4 vCPUs, summing to 22 s.", "Our DFT code, HSE06 single point (12 atoms, 25 k-points): 17 s on 16 vCPUs (Intel Xeon).", "Our DFT code, r²SCAN DFPT Γ-point phonons, permittivity and Born charges with their ground state (12 atoms, 3×3×3 k-mesh, further k-points of its own for the field's response): 21 s on 16 vCPUs (Intel Xeon).", "pydefect, finite-size charge corrections, 17 runs: 2 to 3 s each on 4 vCPUs, summing to 36 s.", "Its runs, timed or not, include those on the perfect crystal, and any on an element, but not those behind its hull of competing phases."]}}